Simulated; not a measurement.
{"formula": "SiSeS", "space_group": "Cmmm", "property": "point defect", "of": {"defect": "N on Se's site"}, "method": {"name": "HSE06 supercell at one k-point, with the atoms held where r²SCAN+rVV10 left them after a search in PBEsol, and corrected for its size", "program": "VASP 6.6.1, with our DFT code for the band gap and the permittivities, and pydefect 0.10.1 for the correction", "known_error": "Only two deep acceptors' levels were checked, which were 0.06 and 0.13 eV deeper than measured; it binds localised holes less deeply than our study in r²SCAN, by up to 2 eV in the widest gaps."}, "notes": ["Charges from +1 to −1 were calculated, in a supercell of 48 atoms whose images lie 11.0 Å apart. There, at one mean-value k-point, away from Γ, VASP relaxed eight defect structures with PBEsol, and then, with r²SCAN+rVV10, the best at each charge that the defect held. A relaxation stops, often at its first step in the second functional, once it is predicted to gain under 4 meV more in the first or 8 meV in the second, and that gain is counted. One that runs out of steps may have up to 50 meV left. The size correction (after Kumagai and Oba) uses a static permittivity of 3.8 to 8.2 by axis.", "Only the nearest neighbours are listed, so longer bonds may be left out.", "The remaining notes are on the crystal's structure and ground state.", "The gap in r²SCAN+rVV10 is typically 20 to 30% too narrow, by our tests."], "caution": "Some of these results are doubtful; see the notes after them.", "values": {"host_band_gap_eV": 3.04, "stable_charges": [0, -1], "further_charges_may_be_stable": true, "transition_levels": [{"charges": "0/-1", "above_valence_band_eV": 0.67, "below_conduction_band_eV": 2.37}]}, "structure": {"cell": {"a": 9.968, "b": 8.499, "c": 3.508}, "sites": [["Si", "4g", 0.139, 0, 0], ["Se", "4h", 0.2869, 0, 0.5], ["S", "4i", 0, 0.1907, 0]], "relaxed_in": "r²SCAN+rVV10", "starting_structure": "a calculated one from the Alexandria database"}, "ground_state": {"method": "r²SCAN+rVV10", "program": "our DFT code", "energy_above_hull_meV_per_atom": 16, "magnetic_order": "none"}, "notes_on_the_results": {"notes": ["VASP then ran HSE06 on two of the defect's structures and on the perfect cell, with the atoms held. Those are the states that were stable in r²SCAN or might become so, and the hybrid hasn't tested any other charge. The valence-band top is the perfect cell's highest level, moved by r²SCAN's step from its k-point to the true top, and the gap of 3.0 eV is HSE06's by our DFT code.", "As the Fermi level rises through the gap, the defect's charge goes from 0 to −1. (0/−1) lies 0.67 eV above the valence-band top and 2.37 eV below the conduction-band bottom. No positive state was found to be stable in the gap (but no starting structure put a second hole into the first one's distortion).", "Counting from the valence-band top, the study from r²SCAN+rVV10's energies, in the same gap, has (0/−1) at 1.03 eV. That study's energy at a charge of 0 isn't plain r²SCAN's, whose self-interaction tends to spread a carrier. The trapped hole's energy is taken from its orbital, as calculated in the same structure without that carrier.", "At a charge of −1, it has 2 Si at 1.65 Å, where Se had 2 Si at 2.29 Å, and lies 0.7 Å off the site. At a charge of 0, with one unpaired electron and 69% of the atoms' spin on two S, it has 2 Si at 1.65 Å, where Se had 2 Si at 2.29 Å, and lies 0.6 Å off the site.", "With self-interaction taken out, the study in r²SCAN traps a hole 1.03 eV from the valence-band top, at a charge of 0. Methods can differ by half an eV or more on such a carrier, even on one structure.", "HSE06 often makes so wide a gap too narrow, by a few tenths of an eV or, in the widest, by over 2 eV, so levels may lie further from one edge or both than is given, and one just inside the true gap may be missed."]}, "run_times": {"this_property": ["Our DFT code, r²SCAN single point, 2 runs (6 atoms): 6 s (64 k-points) and 10 s (288 k-points) on 4 vCPUs (AMD EPYC).", "Our DFT code, r²SCAN single point with band energies, 2 runs (6 atoms, 64 k-points): 6 s (bands at 11 k-points) and 10 s (bands at 95 k-points) on 4 vCPUs (AMD EPYC).", "Our DFT code, HSE06 single point with band energies (6 atoms, 64 k-points, bands at 2 k-points): 22 s on 16 vCPUs (Intel Xeon).", "Our DFT code, r²SCAN single point with band energies (6 atoms, 128 k-points, bands at 4 k-points): 6 s on 4 vCPUs (Intel Xeon).", "Our DFT code, r²SCAN DFPT Γ-point phonons, permittivity and Born charges with their ground state (6 atoms, 96 k-points, 324-point k-mesh for the density and further k-points of its own for the field's response): 41 s on 16 vCPUs (Intel Xeon).", "pydefect, finite-size charge corrections, 18 runs: 2 to 4 s each on 4 vCPUs (AMD EPYC), summing to 40 s.", "Its runs, timed or not, include those on the perfect crystal, and the semilocal search for the defect's structures."]}}